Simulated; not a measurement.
{"what": "the Si 2p, O 1s and N 1s XPS lines at a defect", "defect": "Si in place of Ti", "place": "in the electrode's outer plane at interface 1", "stack": "monoclinic HfO₂(010) between TiN(001) electrodes", "series": ["XPS lines: The electrode's outermost Ti site at interface 1, in a stack of monoclinic HfO₂(010) between TiN(001) electrodes, by what takes it"], "model": "The clean cell has 288 atoms and an area of 107 Å², with sides of 10.6 and 10.7 Å. It repeats the electrode and the oxide with no vacuum, so it's a shorted capacitor with two interfaces, whose outer planes of metal are 21.5 Å apart. The electrode is 5 atomic planes of rock-salt TiN(001). It's strained by +2.5% and −3.0% in the plane, to fit the oxide, which has r²SCAN's lattice. The oxide has its exact formula, with no further oxygen for the electrode. From interface 1 to 2, its planes of 8 cations have 12, 12, 16, 16, 16, 16, 13 and 11 O atoms before, between and after them. The electrode has drawn O outwards, so that the oxide's outer layers are rebuilt and have O vacancies of their own. The learned potential PET-MAD annealed its faces from 2200 K, with springs that kept the electrode whole and the layers from mixing. r²SCAN took the lowest of 3 such stacks, tried 14 local disturbances on it (none of the last round lowered it by over 0.06 eV), and relaxed its atoms and period. It is one model, and a real interface has many structures. ", "method": "XPS binding energies by ΔSCF in VASP 6.6.1, with plane waves to 420 eV and PAW potentials, in the meta-GGA r²SCAN, the meta-GGA LAK and the GGA PBEsol, each self-consistent. A binding energy is the total energy with one core electron taken from one atom, less the ground state's, with the atoms held. The valence electrons relax about the hole. The hole is spherical and has no spin, and the other core electrons are frozen, so there are no multiplets, spin–orbit splittings, satellites or widths. The structures were relaxed beforehand in our DFT code's r²SCAN. The runs have the one k-point (¼, ¼, 0), 0.2 eV of Gaussian smearing and no spin. The electron goes to the Fermi level, so the cell stays neutral. The hole's periodic images are removed by this study's own model of a Gaussian charge between grounded plates, with the oxide's calculated optical permittivity. The metal's electrons screen the hole, partly on its own atom, whose gain is counted in the bands within about 1 eV of the Fermi level. Holes are made only in the metal and within about 5.5 Å of it, since in so small a cell a further one and its images can pull the oxide's conduction band down to the Fermi level. The defect has the lowest form that a search found near its site, from starts that were built by rule or proposed by learned potentials. It's named as it was built, and its bonds show what it became. Only a few of the added and near atoms have a hole. Most near ones were picked for a bond to an added atom or for the largest change of their potential in our DFT code, so they aren't typical. The Fermi level sets its charge. Its own images are removed by that model too, with the static permittivity and a charge that is fitted to the far atoms' levels. The PAW files are Hf_sv_GW, N, O, Si_GW and Ti_sv. Where mixing didn't settle, a run went on by direct minimisation, and any error from FEXCP is that first try's.", "known_errors": "Against measurements, this study's HSE06 values (r²SCAN's at metals) were off on average by 0.32 eV (28.4%) in 55 shifts of atoms at interfaces or defects (with the right sign in 50 of the 51 of 0.3 eV or more), 0.33 eV (12.1%) in 16 shifts between layers (with the right sign in 16 of the 16 of 0.3 eV or more) and 0.42 eV (42% of a typical shift of 1 eV) in 38 lines counted from another element's or from a metal's Fermi level. Our marks are 25% with nine right signs in ten for each of the first two groups, and 0.5 eV for the third. By those, the first misses. Without GeO₂'s values, whose miss led us to change Ge's PAW file, the first group was 0.29 eV (26.6%) off, and the first misses. 49 more measured values have no calculated one. A measured peak's assignment to a bonding is itself often inferred, and some were measured on another shell, as Ga's and Ge's 3d. Of the shifts in the first two groups, Si's 36 were 0.20 eV (10.8%) off; O's 12 were 0.50 eV (32.1%) off. As a test of the frozen core, HSE06's shifts between gas molecules were set against all-electron ΔSCF in PySCF: Si 2p was, on average over 5 shifts, 0.26 eV (12%) too large; O 1s was, on average over 15 shifts, 0.02 eV (1%) off; N 1s was, on average over 5 shifts, 0.07 eV (2%) off. The oxide's binding energies include this model's interface dipole, and are probably too high: against 18 measurements, such stacks' barriers for electrons in our DFT code's HSE06 were 0.8 eV off on average (25%) with oxidised interfaces and 1.3 eV (42%) with stoichiometric ones, mostly too low. In r²SCAN, in two stacks on Ru, a 4 × 4 mesh of k-points lowered the metal's line by 0.12 to 0.13 eV, which can be most of a metal atom's shift, and six of the oxide's by up to 0.06 eV (6% of a shift of 1 eV). In four stacks, twice the area moved eight of the oxide's lines by −0.07 to +0.12 eV. It raised most those whose hole draws part of an electron into the oxide, as happens where the barrier is low. ", "notes": ["The electrode has drawn O outwards, so that the oxide's outer layers are rebuilt and have O vacancies of their own. "], "conventions": "A shift is positive where the binding energy is higher, and counts from a layer's mean line in the clean stack: O 1s from that of the monoclinic HfO₂(010) and N 1s from that of the electrode. A mean line is that of the layer's regular inner atoms, with their mean initial state and the mean screening of up to three of them. In the oxide they are those 3 to 5.5 Å from the metal, which screens them more than it would a thick film, and so unevenly that this zero is uncertain by a few tenths of an eV. A shift's initial-state part is that of the core's Kohn–Sham level in the ground state, and its final-state part is the rest, which comes from how the hole is screened. Each binding energy is calculated as a difference from the same line in a gas, and put on an absolute scale by the measured Si 2p at 107.3 eV in SiH₄ (as given in Ozaki, arXiv:1607.05544, 2016), O 1s at 539.9 eV in H₂O (as given in Huang, J. Chem. Theory Comput., 20, 7990, 2024) and N 1s at 405.56 eV in NH₃ (as given in Huang, J. Chem. Theory Comput., 20, 7990, 2024). A shift uses no measured value. Bader charges are our DFT code's, in r²SCAN, without the hole. Atoms keep their numbers in the clean stack. A depth counts from the plane that divides two layers, which an interface's own atoms can lie on either side of. Added atoms follow the last. A change is an atom's binding energy with the defect, less its own in the clean stack. Places in Å count from the defect's centre, with z across the layers.", "mean_lines_of_the_clean_stack": [{"line": "N 1s", "layer": "electrode", "inner_atoms": 12, "of_which_a_hole_counts_in_the_mean": 1, "shift_eV": "the zero", "N 1s binding energy from the Fermi level, eV": {"r²SCAN": 397.03, "LAK": 396.97, "PBEsol": 397.26}, "standard_deviation_of_their_initial_state_shifts_in_PBEsol_eV": 0.03}, {"line": "O 1s", "layer": "monoclinic HfO₂(010)", "inner_atoms": 25, "of_which_a_hole_counts_in_the_mean": 3, "shift_eV": "the zero", "O 1s binding energy from the Fermi level, eV": {"r²SCAN": 531.34, "LAK": 531.37, "PBEsol": 531.31}, "standard_deviation_of_their_initial_state_shifts_in_PBEsol_eV": 0.31, "part of the line that is screening by the other layers, in the continuum model, eV": -0.27}], "the_same_atoms_in_the_clean_stack": [{"atom": "O123", "place": "2.2 Å into the monoclinic HfO₂(010) from the electrode's outer plane at interface 1", "bonds_angstrom": {"Ti113": 2.05, "Hf129": 2.053, "Hf136": 2.162}, "bond_angles_degrees": [104, 111, 118], "bader_charge": -1.32, "O 1s shift, eV": {"r²SCAN": -1.01, "LAK": -1.01, "PBEsol": -0.96}, "parts_of_PBEsol's_shift_eV": {"initial_state": -0.64, "final_state": -0.32}, "O 1s binding energy from the Fermi level, eV": {"r²SCAN": 530.33, "LAK": 530.35, "PBEsol": 530.36}, "its_gain_of_electrons_with_the_hole_in_r²SCAN": -0.01}, {"atom": "N81", "place": "2.1 Å into the electrode from the electrode's outer plane at interface 1", "bonds_angstrom": {"Ti93": 2.086, "Ti87": 2.086, "Ti86": 2.101, "Ti94": 2.102, "Ti65": 2.181, "Ti113": 2.229}, "bader_charge": -1.82, "N 1s shift, eV": {"r²SCAN": 0.03, "LAK": 0.02, "PBEsol": 0.03}, "parts_of_PBEsol's_shift_eV": {"initial_state": 0.02, "final_state": 0.01}, "N 1s binding energy from the Fermi level, eV": {"r²SCAN": 397.06, "LAK": 396.99, "PBEsol": 397.29}}], "with_the_defect": [{"place": "0.5 Å outside the electrode's outer plane at interface 1", "new_bonds_angstrom": {"N102–Si289": 1.88, "N108–Si289": 1.82, "N109–Si289": 1.78, "O123–Si289": 1.68}, "atoms_with_a_hole": [{"atom": "Si289", "which": "added", "place": "0.5 Å outside the electrode's outer plane at interface 1", "bonds_angstrom": {"O123": 1.683, "N109": 1.785, "N108": 1.821, "N102": 1.883}, "bader_charge": 3.11, "Si 2p binding energy from the Fermi level, eV": {"r²SCAN": 101.92, "LAK": 102.06, "PBEsol": 101.73}}, {"atom": "O123", "which": "bonded to the added Si", "place": "2.1 Å into the monoclinic HfO₂(010) from the electrode's outer plane at interface 1", "bonds_angstrom": {"Si289": 1.683, "Hf129": 2.154, "Hf136": 2.31}, "bond_angles_degrees": [98, 115, 120], "bader_charge": -1.54, "O 1s shift, eV": {"r²SCAN": 0.07, "LAK": 0.09, "PBEsol": 0.04}, "parts_of_PBEsol's_shift_eV": {"initial_state": -0.13, "final_state": 0.17}, "O 1s binding energy from the Fermi level, eV": {"r²SCAN": 531.4, "LAK": 531.46, "PBEsol": 531.36}, "its_gain_of_electrons_with_the_hole_in_r²SCAN": 0.0, "change_eV": {"r²SCAN": 1.08, "LAK": 1.11, "PBEsol": 1.0}, "parts_of_PBEsol's_change_eV": {"initial_state": 0.51, "final_state": 0.49}}, {"atom": "N81", "which": "2.7 Å from the defect's centre", "place": "2.2 Å into the electrode from the electrode's outer plane at interface 1", "bonds_angstrom": {"Ti87": 2.04, "Ti93": 2.042, "Ti65": 2.087, "Ti94": 2.09, "Ti86": 2.094}, "bader_charge": -1.72, "N 1s shift, eV": {"r²SCAN": -0.44, "LAK": -0.47, "PBEsol": -0.41}, "parts_of_PBEsol's_shift_eV": {"initial_state": -0.4, "final_state": -0.01}, "N 1s binding energy from the Fermi level, eV": {"r²SCAN": 396.59, "LAK": 396.5, "PBEsol": 396.86}, "change_eV": {"r²SCAN": -0.47, "LAK": -0.49, "PBEsol": -0.43}, "parts_of_PBEsol's_change_eV": {"initial_state": -0.42, "final_state": -0.01}}], "near_atoms_angstrom": {"Si289": [0.0, 0.0, 0.0], "O123": [-0.19, 0.39, 1.63], "N109": [-0.22, -1.71, -0.47], "N108": [1.76, 0.01, -0.46], "N102": [-1.7, 0.63, -0.5], "N101": [0.41, 2.5, -0.42], "N81": [0.1, 0.33, -2.72], "Ti114": [-2.33, -1.37, -0.59], "Ti120": [1.9, -2.11, -0.55], "Ti112": [2.33, 1.97, -0.55], "O128": [-2.33, -1.5, 1.49], "Ti94": [-0.19, -1.74, -2.65], "Ti105": [-1.58, 2.84, -0.57], "Ti87": [-1.9, 0.73, -2.62], "Hf129": [0.21, 2.4, 2.29], "Ti93": [2.1, -0.07, -2.59], "Hf136": [-2.35, 0.21, 2.42]}, "PBEsol's initial-state changes of the near atoms' lines, with no hole, eV": {"O123 1s": 0.51, "N109 1s": -0.2, "N108 1s": -0.22, "N102 1s": -0.06, "N101 1s": -0.37, "N81 1s": -0.42, "Ti114 2p": -0.06, "Ti120 2p": -0.03, "Ti112 2p": 0.09, "O128 1s": 0.04, "Ti94 2p": 0.06, "Ti105 2p": -0.04, "Ti87 2p": 0.03, "Hf129 4f": 0.24, "Ti93 2p": 0.04, "Hf136 4f": 0.12}}], "agreement_of_the_functionals_on_the_changes": {"margin": 0.1, "all methods": {"on_each_atom's_sign": {"agree": 2, "disagree": 0}, "on_each_pair's_order": {"agree": 1, "disagree": 0}}, "LAK against r²SCAN": {"on_each_atom's_sign": {"agree": 2, "disagree": 0}, "on_each_pair's_order": {"agree": 1, "disagree": 0}, "mean_difference": 0.005, "mean_absolute_difference_as_percent_of_the_mean_size": 3.2, "mean_absolute_difference_in_changes_between_atoms_as_percent_of_their_mean_size": 3.2}, "PBEsol against r²SCAN": {"on_each_atom's_sign": {"agree": 2, "disagree": 0}, "on_each_pair's_order": {"agree": 1, "disagree": 0}, "mean_difference": -0.02, "mean_absolute_difference_as_percent_of_the_mean_size": 7.7, "mean_absolute_difference_in_changes_between_atoms_as_percent_of_their_mean_size": 7.7}}, "median minutes for one hole on 32 CPUs, with each functional starting from the last one's orbitals": {"PBEsol": 14.9, "r²SCAN": 10.1, "LAK": 15.1}, "run_times": ["single points of the ground state in VASP, in PBEsol, then r²SCAN, then LAK, 2 runs (288 atoms): 2,664 to 6,211 s each on 32 vCPUs (AMD EPYC, Intel Xeon).", "single points with a core hole in VASP, in PBEsol, then r²SCAN, then LAK, 9 runs (288 atoms): 1,946 to 18,322 s each on 32 vCPUs (AMD EPYC, Intel Xeon)."]}